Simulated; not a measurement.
{"formula": "MgRh3Si7", "space_group": "R-3c", "property": "relaxed structure and formation energy", "method": {"name": "r²SCAN", "program": "dft", "known_error": "On alloys and other crystals with few anions or none in our tests, it missed measured formation enthalpies by 0.05 eV per atom and volumes by 1.5% on average. Its competing phases and elements may have used any of our builds. Put on one zero, their energies agreed within 0.13 meV per atom in nine of ten, but about one magnetic run in fifty ended in another state."}, "notes": ["A learned potential took the relaxation's first steps, and DFT finished it. No distortion of lower symmetry was looked for, except any that an order of spins or orbitals brings, so the crystal may be unstable against one.", "The hull is built from a list of measured and predicted phases of these elements, in the same method. Most of those were relaxed by a learned potential and then loosely by DFT, which in a few left the potential's cell as it was.", "In our tests the cohesive energies of 22 transition metals missed by 0.4 eV per atom on average, and a compound carries its elements' errors in proportion.", "The states at the Fermi level are averaged over about 0.1 eV.", "A label such as Si1 counts that element's sites, in the structure's order.", "The formation energy is relative to hcp Mg, fcc Rh and diamond Si.", "Our list of phases has no other structure of this formula, so none was compared."], "values": {"formation_energy_eV_per_atom": -0.476, "energy_above_hull_meV_per_atom": 41, "cohesive_energy_eV_per_atom": 5.09, "band_gap_eV": 0.0, "states_at_fermi_level_per_eV_per_atom": 0.24, "unenhanced_sommerfeld_coefficient_mJ_per_K2_per_mol_of_atoms": 0.57, "density_g_per_cm3": 5.46, "volume_Å3_per_atom": 14.65, "magnetic_order": "none", "dimensions_of_bonding": 3, "is_polar": false, "nearest_neighbours_Å": {"Rh–Si": 2.42, "Mg–Rh": 3.03}, "neighbours": {"Mg": "6 Rh at 3.03 Å and 12 Si (6 at 3.08 and 6 at 3.16 Å)", "Rh": "7 Si at 2.42 to 2.49 Å and 2 Mg at 3.03 Å", "Si1": "3 Rh at 2.44 Å and 6 Si at 2.67 Å", "Si2": "3 Rh (1 at 2.42, 1 at 2.43 and 1 at 2.49 Å), 5 Si at 2.54 to 2.74 Å and 2 Mg at 3.08 and 3.16 Å"}, "lowest_mixture_of_other_formulas": [{"formula": "Rh3Si4", "space_group": "Pnma", "share_of_atoms": 0.424, "formation_energy_eV_per_atom": -0.739, "structure_is_from": "the Materials Project"}, {"formula": "Si", "share_of_atoms": 0.303}, {"formula": "MgRhSi", "space_group": "Pnma", "share_of_atoms": 0.273, "formation_energy_eV_per_atom": -0.745, "structure_is_from": "OQMD"}], "energy_above_that_mixture_meV_per_atom": 41}, "structure": {"cell": {"a": 7.518, "c": 19.754}, "sites": [["Mg", "6b", 0, 0, 0], ["Rh", "18e", 0.3243, 0, 0.25], ["Si", "6a", 0, 0, 0.25], ["Si", "36f", 0.0114, 0.2007, 0.1371]], "relaxed_in": "r²SCAN", "before_relaxation": {"source": "a calculated one from the Alexandria database", "space_group": "R-3c", "cell": {"a": 7.545, "c": 19.981}, "sites": [["Mg", "6b", 0, 0, 0], ["Rh", "18e", 0.3241, 0, 0.25], ["Si", "6a", 0, 0, 0.25], ["Si", "36f", 0.0117, 0.2025, 0.1373]]}}, "notes_on_the_results": {"notes": ["The relaxed crystal is itself among the listed phases, one built by analogy with a form of MgIr₃Si₇.", "No moments survive from a start with parallel spins."]}, "run_times": {"relaxation_and_ground_state": ["The learned potential PET-MAD, first guess at the structure, which DFT may not use (22 atoms): 16 s on 4 vCPUs (AMD EPYC).", "r²SCAN single point, 2 runs (22 atoms): 13 s (100 k-points, light settings) and 14 s (3×3×3 k-mesh, spin-polarised) on 4 vCPUs (AMD EPYC).", "r²SCAN single point, 2 runs (22 atoms): 10 s (100 k-points, spin-polarised, light settings) and 11 s (7×7×7 k-mesh) on 16 vCPUs (AMD EPYC).", "r²SCAN relaxation (22 atoms, 5×5×5 k-mesh, 5 steps): 13 s on 16 vCPUs (AMD EPYC).", "r²SCAN single point with band energies (22 atoms, 162 k-points, bands at 101 k-points): 14 s on 16 vCPUs (Intel Xeon).", "Together these used 16 vCPU-minutes."]}}